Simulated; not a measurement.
{"formula": "ScBr3", "space_group": "R-3", "property": "electric field gradients and quadrupole couplings", "method": {"name": "r²SCAN+rVV10", "program": "dft", "known_error": "In our tests on 74 crystals, 83 quadrupole couplings of various elements lay typically 10% from the measured ones, and within 25% four times in five, though small ones can be far off."}, "notes": ["The gradients are for atoms at rest. Vzz is the tensor's principal value of largest size. A coupling is the size of eQVzz/h, for the isotope's tabulated quadrupole moment Q (Stone, IAEA, INDC(NDS)-0833, 2021).", "The remaining notes are on the crystal's structure and ground state.", "The gap of a halide in r²SCAN+rVV10 is typically 25 to 35% too narrow, by our tests."], "values": {"sites": {"Sc": {"Vzz_1e21_V_per_m2": -0.064, "asymmetry": 0.0, "isotope": "45Sc", "quadrupole_coupling_size_MHz": 0.342, "highest_NQR_line_MHz": 0.073}, "Br": {"Vzz_1e21_V_per_m2": -12.7, "asymmetry": 0.19, "Vzz_axis": "at 89° to its shortest bond (to Sc)", "isotope": "79Br", "quadrupole_coupling_size_MHz": 95.0, "highest_NQR_line_MHz": 47.8}}}, "structure": {"cell": {"a": 6.655, "c": 18.726}, "sites": [["Sc", "6c", 0, 0, 0.1664], ["Br", "18f", 0.0007, 0.3504, 0.4187]], "relaxed_in": "r²SCAN+rVV10", "starting_structure": "a calculated one from the Materials Cloud three-dimensional crystals database, as copied in the data set Massive Atomic Diversity"}, "ground_state": {"method": "r²SCAN+rVV10", "program": "dft", "energy_above_hull_meV_per_atom": 0, "magnetic_order": "none"}, "notes_on_the_results": {"notes": ["By Löwdin's projections, Br's p orbital along the axis of Vzz holds 1.87 electrons, and the two across it 1.76 each on average. These counts move charge from anions to cations, so they compare only between sites with like neighbours, and to about 0.03 electron. In our tests an imbalance of under 0.2 electron followed the gradient poorly."]}, "run_times": {"this_property": ["r²SCAN+rVV10 single point with electric field gradients (8 atoms, 196 k-points): 11 s on 4 vCPUs (AMD EPYC).", "r²SCAN+rVV10 single point (8 atoms, 196 k-points): 13 s on 4 vCPUs (AMD EPYC).", "Together these used 96 vCPU-seconds."]}}